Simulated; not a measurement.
{"series": "Capture at the (+1/0) level of C_Si in silicon, alone and with a neighbouring defect", "what_changes": "the neighbour", "about": "These values are gathered from the members' own records, and the series may have further members that aren't given here. A pair of members is compared in the methods that have both. The methods disagree on it if two put it in opposite orders, each by more than any stated margin, and it's otherwise too close to tell if one is within that margin. Signs are counted likewise. A percentage is null where the mean size is within the margin. Agreement between methods doesn't show that they're right.", "quantities": [{"quantity": "the level above the valence band, in eV", "methods_and_checks": ["DFT, in supercells of 120 to 224 sites, with the screened hybrid HSE06, r²SCAN with 1/ε∞ of exact exchange (DD-r²SCAN), the middle-range hybrid HISS and plain r²SCAN. Each has its own band edges and its own curves, along the line between the two charges' minima. A small v is a vacancy. HSE06's levels passed their lab check, missing 55 measured ones, mostly in Si, Ge and GaN, by 0.13 eV on average (10% of the gap), while HISS's and r²SCAN's failed it. HSE06's differences within a host missed by 0.14 eV, nearly their own mean size, its only three in oxides were about 0.4 eV too shallow, and no gate oxide or silicon nitride was checked."], "members": [{"member": "C_Si–v_Si", "note": "Its own record has further notes.", "r²SCAN": 0.06}, {"member": "C_Si–H_i", "note": "Its own record has further notes. It's outside the gap in r²SCAN.", "HSE06": 0.23, "DD-r²SCAN": 0.14, "r²SCAN": -0.01}, {"member": "C_Si–N_i", "note": "Its own record has further notes.", "DD-r²SCAN": 0.36, "r²SCAN": 0.16}, {"member": "C_Si–F_i", "note": "0 is never the stable charge.", "HSE06": 1.01, "DD-r²SCAN": 0.94, "HISS": 1.29, "r²SCAN": 0.68}, {"member": "C_Si–Na_i", "note": "0 is never the stable charge. Its own record has further notes.", "HSE06": 1.05, "DD-r²SCAN": 0.94, "HISS": 1.25, "r²SCAN": 0.71}, {"member": "C_Si–S_Si", "HSE06": 0.42, "DD-r²SCAN": 0.43, "HISS": 0.68, "r²SCAN": 0.2}, {"member": "C_Si–Cl_i", "HSE06": 0.94, "DD-r²SCAN": 0.86, "HISS": 1.21}, {"member": "C_Si–Co_i", "note": "Its own record has further notes. It's outside the gap in r²SCAN.", "HSE06": 0.55, "DD-r²SCAN": 0.39, "HISS": 0.94, "r²SCAN": -0.01}, {"member": "C_Si–Cu_i", "note": "0 is never the stable charge. Its own record has further notes.", "HSE06": 1.01, "DD-r²SCAN": 0.92, "HISS": 1.29}, {"member": "As_Si–C_Si", "note": "Its own record has further notes.", "HSE06": 0.66, "DD-r²SCAN": 0.5}, {"member": "C_Si–Sb_Si", "note": "Its own record has further notes.", "DD-r²SCAN": 0.9, "HISS": 1.22}, {"member": "C_Si–Te_Si", "HSE06": 0.52, "DD-r²SCAN": 0.53, "HISS": 0.81}, {"member": "Au_Si–C_Si", "HSE06": 0.26}, {"member": "Bi_Si–C_Si", "HSE06": 0.78, "DD-r²SCAN": 0.68, "HISS": 0.98, "r²SCAN": 0.46}]}, {"quantity": "the mean of the two charges' relaxation energies, in eV"}, {"quantity": "the classical barrier to capturing an electron, in eV, where the level is in the gap and the curves give one under 2.5", "methods_and_checks": ["DFT, in supercells of 120 to 224 sites, with the screened hybrid HSE06, r²SCAN with 1/ε∞ of exact exchange (DD-r²SCAN), the middle-range hybrid HISS and plain r²SCAN. Each has its own band edges and its own curves, along the line between the two charges' minima. A small v is a vacancy. These missed their lab check: half of 16 in HSE06 were 0.12 to 2.3 eV where the measured activation energy is under 0.09, so a high one doesn't show that the real capture is slow."], "members": [{"member": "C_Si–v_Si", "note": "Its own record has further notes. HSE06's and r²SCAN's rest on an extended curve."}, {"member": "C_Si–H_i", "note": "Its own record has further notes. HSE06's is not found, as the level stops moving."}, {"member": "C_Si–N_i", "note": "Its own record has further notes. HSE06's is not found, as the level stops moving."}, {"member": "C_Si–F_i", "note": "0 is never the stable charge. HSE06's, DD-r²SCAN's, HISS's and r²SCAN's rest on an extended curve.", "HSE06": 0.0, "DD-r²SCAN": 0.03, "HISS": 0.0, "r²SCAN": 0.0}, {"member": "C_Si–Na_i", "note": "0 is never the stable charge. Its own record has further notes. HSE06's, DD-r²SCAN's, HISS's and r²SCAN's rest on an extended curve."}, {"member": "C_Si–S_Si"}, {"member": "C_Si–Cl_i", "note": "HSE06's, DD-r²SCAN's, HISS's and r²SCAN's rest on an extended curve.", "HSE06": 0.02, "DD-r²SCAN": 0.04, "HISS": 0.01, "r²SCAN": 0.01}, {"member": "C_Si–Co_i", "note": "Its own record has further notes. DD-r²SCAN's rests on an extended curve.", "HSE06": 0.04, "HISS": 0.01}, {"member": "C_Si–Cu_i", "note": "0 is never the stable charge. Its own record has further notes. HSE06's is 0.1 to 0.3, by where the extension begins."}, {"member": "As_Si–C_Si", "note": "Its own record has further notes. HSE06's, DD-r²SCAN's, HISS's and r²SCAN's rest on an extended curve.", "HSE06": 0.0, "DD-r²SCAN": 0.02, "HISS": 0.0, "r²SCAN": 0.0}, {"member": "C_Si–Sb_Si", "note": "Its own record has further notes. HSE06's, DD-r²SCAN's, HISS's and r²SCAN's rest on an extended curve.", "HSE06": 0.02, "DD-r²SCAN": 0.0, "HISS": 0.04, "r²SCAN": 0.01}, {"member": "C_Si–Te_Si", "note": "HSE06's, DD-r²SCAN's and r²SCAN's rest on an extended curve."}, {"member": "Au_Si–C_Si", "note": "HSE06's, DD-r²SCAN's, HISS's and r²SCAN's rest on an extended curve."}, {"member": "Bi_Si–C_Si", "note": "HSE06's, DD-r²SCAN's, HISS's and r²SCAN's rest on an extended curve.", "HISS": 0.04}]}, {"quantity": "the classical barrier to capturing a hole, in eV, where the level is in the gap and the curves give one under 2.5", "methods_and_checks": ["DFT, in supercells of 120 to 224 sites, with the screened hybrid HSE06, r²SCAN with 1/ε∞ of exact exchange (DD-r²SCAN), the middle-range hybrid HISS and plain r²SCAN. Each has its own band edges and its own curves, along the line between the two charges' minima. A small v is a vacancy. These missed their lab check: half of 16 in HSE06 were 0.12 to 2.3 eV where the measured activation energy is under 0.09, so a high one doesn't show that the real capture is slow."], "members": [{"member": "C_Si–v_Si", "note": "Its own record has further notes.", "HSE06": 0.03, "DD-r²SCAN": 0.01, "r²SCAN": 0.01}, {"member": "C_Si–H_i", "note": "Its own record has further notes.", "HSE06": 0.03, "DD-r²SCAN": 0.0, "HISS": 0.07}, {"member": "C_Si–N_i", "note": "Its own record has further notes. DD-r²SCAN's rests on an extended curve.", "HSE06": 0.07, "DD-r²SCAN": 0.02, "r²SCAN": 0.0}, {"member": "C_Si–F_i", "note": "0 is never the stable charge. HSE06's, DD-r²SCAN's and r²SCAN's rest on an extended curve."}, {"member": "C_Si–Na_i", "note": "0 is never the stable charge. Its own record has further notes.", "HSE06": 0.0, "DD-r²SCAN": 0.01, "HISS": 0.05}, {"member": "C_Si–S_Si", "note": "HSE06's, DD-r²SCAN's, HISS's and r²SCAN's rest on an extended curve.", "r²SCAN": 0.05}, {"member": "C_Si–Cl_i", "note": "HSE06's rests on an extended curve."}, {"member": "C_Si–Co_i", "note": "Its own record has further notes. HSE06's and DD-r²SCAN's rest on an extended curve.", "DD-r²SCAN": 0.03}, {"member": "C_Si–Cu_i", "note": "0 is never the stable charge. Its own record has further notes. HSE06's is over 2.5. r²SCAN's rests on an extended curve."}, {"member": "As_Si–C_Si", "note": "Its own record has further notes.", "HSE06": 0.0, "DD-r²SCAN": 0.01, "HISS": 0.0, "r²SCAN": 0.04}, {"member": "C_Si–Sb_Si", "note": "Its own record has further notes. HSE06's rests on an extended curve.", "DD-r²SCAN": 0.08, "r²SCAN": 0.04}, {"member": "C_Si–Te_Si", "note": "DD-r²SCAN's rests on an extended curve."}, {"member": "Au_Si–C_Si", "HSE06": 0.08, "DD-r²SCAN": 0.08, "r²SCAN": 0.01}, {"member": "Bi_Si–C_Si", "note": "DD-r²SCAN's and r²SCAN's rest on an extended curve.", "DD-r²SCAN": 0.07, "r²SCAN": 0.03}]}]}